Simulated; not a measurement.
{"formula": "WMoSe4", "space_group": "Cmm2", "property": "point defect", "of": {"defect": "Mo vacancy"}, "method": {"name": "r²SCAN+rVV10 supercell at one k-point, searched from several starting structures in PBEsol, corrected for its size, and set against HSE06's band edges", "program": "VASP 6.6.1, with our DFT code for the band edges and the permittivity, and pydefect 0.10.1 for the correction", "known_error": "This sort of defect wasn't checked systematically, but donors' levels deeper than 0.1 eV were 0.4 eV from measured ones on average, and anion vacancies' 0.6 eV; formation energies were 0.5 eV off for Schottky and Frenkel pairs, nearly all in halides, and a like calculation of neutral oxygen vacancies was 0.8 eV off."}, "notes": ["Charges from +4 to −4 were calculated, in a supercell of 48 atoms whose images lie 10.1 Å apart. There, at one mean-value k-point, away from Γ, VASP relaxed 65 defect structures with PBEsol, and then, with r²SCAN+rVV10, the best at each charge that the defect held. A relaxation stops, often at its first step in the second functional, once it is predicted to gain under 4 meV more in the first or 8 meV in the second, and that gain is counted. One that runs out of steps may have up to 50 meV left. The size correction (after Kumagai and Oba) uses a static permittivity of 6.2 to 15.4 by axis."], "caution": "Some of these results are doubtful; see the notes after them.", "structure": {"cell": {"a": 3.311, "b": 13.329, "c": 5.713}, "sites": [["W", "2a", 0, 0, 0], ["Mo", "2b", 0, 0.5, 0.4978], ["Se", "4e", 0, 0.1247, 0.3323], ["Se", "4e", 0, 0.3756, 0.8327]], "relaxed_in": "r²SCAN+rVV10", "starting_structure": "a calculated one from the Open Quantum Materials Database"}, "values": {"host_band_gap_eV": 1.5, "stable_charges": [0, -1, -2, -3], "further_charges_may_be_stable": true, "transition_levels": [{"charges": "0/-1", "above_valence_band_eV": 0.5, "below_conduction_band_eV": 1.0}, {"charges": "-1/-2", "above_valence_band_eV": 0.94, "below_conduction_band_eV": 0.56}, {"charges": "-2/-3", "above_valence_band_eV": 1.37, "below_conduction_band_eV": 0.13}], "formation_energy_with_fermi_level_at_valence_band_top_eV": {"+2": 3.42, "0": 3.36, "-1": 3.86, "-2": 4.8, "-3": 6.17}, "formation_energy_with_fermi_level_in_mid_gap_eV": 3.11, "growth_for_these_energies": {"favours_the_defect": "most", "chemical_potentials_from_elements_at_0_K_eV": {"Mo": -2.26}, "in_equilibrium_with": ["the phases into which the crystal would decompose, in its place", "elemental Se", "solid MoSe₂ from the Materials Project"]}, "opposite_growth": {"chemical_potentials_from_elements_at_0_K_eV": {"Mo": -0.41}, "in_equilibrium_with": ["the phases into which the crystal would decompose, in its place", "elemental W", "solid W₂MoSe₆ from our own calculations", "solid MoSe₂ from the Materials Project"], "adds_to_formation_energy_eV": 1.85}, "unpaired_electrons": {"0": 0, "-1": 1, "-2": null, "-3": null}, "capture_of_a_carrier": {"charge_before": -2, "captures": "hole", "zero_phonon_line_eV": 0.94, "relaxation_energy_eV": 0.05, "mean_phonon_energy_meV": null, "huang_rhys_factor": null, "classical_barrier_to_nonradiative_capture_eV": null, "emission_peak_if_radiative_eV": 0.88, "emission_width_at_300_K_eV": 0.12}}, "ground_state": {"method": "r²SCAN+rVV10", "program": "our DFT code", "energy_above_hull_meV_per_atom": 6, "magnetic_order": "none"}, "notes_on_the_results": {"notes": ["Aligned by the mean electrostatic potential, HSE06's valence-band top lies 0.20 eV below r²SCAN+rVV10's, and its conduction-band bottom 0.21 eV above r²SCAN+rVV10's, whose gap is 1.08 eV with the supercell's settings. These values leave out spin–orbit coupling, which narrows the ground state's gap by 0.04 eV. Unless it is said below, a deep level stays put while those edges move, so its depth changes by that edge's shift.", "No positive state was found to be stable in the gap (though the crossing (+2/0) lies only 0.03 eV inside the valence band).", "At a charge of −3, with one unpaired electron and 52% of the atoms' spin on two W, its 6 nearest Se (at first 2.53 Å away) move by up to 0.2 Å outwards and 0.1 Å inwards. At a charge of −2, with two unpaired electrons and 50% of the atoms' spin on two Mo, its 6 nearest Se (at first 2.53 Å away) move by under 0.05 Å on average. At a charge of −1, with one unpaired electron and 59% of the atoms' spin on two Mo, its 6 nearest Se (at first 2.53 Å away) move by up to 0.2 Å outwards and 0.2 Å inwards. At a charge of 0, its 6 nearest Se (at first 2.53 Å away) move by up to 0.2 Å outwards and 0.3 Å inwards.", "These energies put the crystal 6 meV per atom above its competing phases of other formulas, which is within the functional's error, so it is taken as level with them, which narrows the chemical potentials' range or fixes them.", "At a charge of −2 the defect can capture a hole from the valence-band top, which frees 0.94 eV. The atoms then move, by 4.1 amu^½ Å in mass-weighted distance, and give 0.05 eV to phonons, so the emission peaks at 0.88 eV. They relax too little within the cell for the phonons' energy to be told from noise, but by a classical estimate the band is 0.12 eV wide at half its height at 300 K. As it came, that energy is 18 meV, for a Huang–Rhys factor of 3.0, which is only for information. The two states' parabolas cross 3.6 eV up, which is the classical barrier to capture without light. Any error in HSE06's gap passes into these energies. With so little relaxation the barrier can't be told from noise either. In our tests in GaN, this method's emission peaks were 0.15 to 0.9 eV too low.", "At a charge of −2 or above, the vacancy's holes can bond the anions around it in many ways. So further starting structures brought those anions together, or moved one towards the empty site. The most promising new structures, if any, were also relaxed in r²SCAN+rVV10, and count where it finds them clearly lower. A still lower one isn't ruled out. The spin isn't settled, since with no unpaired electrons the charge of −2 lies only about 0.01 eV higher than with two; and with three unpaired electrons the charge of −3 lies only about 0.03 eV higher than with one. That near the conduction-band bottom, and at so high a charge, (−2/−3) may not lie in the gap at all, given the error of the correction for the cell's size. Not every starting structure settled in the search for a distortion that traps a hole at a charge of −4, so a lower state at a charge of −3 may have been missed.", "The closed shell at a charge of −4 didn't come out stable, but may be, since in r²SCAN the size correction and the valence-band top's move to HSE06's come to over two thirds of its level's height.", "These numbers aren't settled, and are only for information. With the Fermi level at the valence-band top, the formation energy came out at 5.69 eV at a charge of +4, 3.44 eV at +1 and 7.92 eV at −4.", "With the Fermi level at the valence-band top, the formation energy is 4.37 eV at a charge of +3. By these runs that charge is never stable, and in a larger cell the defect may not keep it.", "The size correction reaches 2.2 eV, so the energy at a charge of −3 is less sure. The level (−2/−3) lies inside r²SCAN's own conduction band, and would leave the gap if it moved with that edge to HSE06's. Each charge's spin was chosen at a k-point that splits degenerate levels, and in PBEsol unless another came close there, so a higher one may be the true one.", "The remaining notes are on the crystal's structure and ground state.", "Another structure of this formula, one from the Materials Project in space group P-6m2, lies 5 meV per atom below the crystal.", "At its size, the gap in r²SCAN+rVV10 is typically 20 to 40% too narrow, by our tests, and can be under half the real one."]}, "run_times": {"this_property": ["Our DFT code, r²SCAN single point, 2 runs (6 atoms): 8 s (80 k-points) and 12 s (360 k-points) on 4 vCPUs (AMD EPYC).", "Our DFT code, r²SCAN single point with band energies, 4 runs (6 atoms): from 9 s (80 k-points, bands at 10 k-points) to 15 s (80 k-points, bands at 100 k-points) on 4 vCPUs (AMD EPYC), summing to 47 s.", "Our DFT code, HSE06 single point with band energies (6 atoms, 144 k-points, bands at 4 k-points): 81 s on 16 vCPUs (AMD EPYC).", "Our DFT code, r²SCAN DFPT Γ-point phonons, permittivity and Born charges with their ground state (6 atoms, 144 k-points, further k-points of its own for the field's response): 37 s on 16 vCPUs (AMD EPYC).", "pydefect, finite-size charge corrections, 74 runs: 2 to 4 s each on 4 vCPUs, summing to 2.9 min.", "Its runs, timed or not, include those on the perfect crystal, and any on an element, but not those behind its hull of competing phases."]}}